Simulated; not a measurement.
{"formula": "Ca2CuAu7", "space_group": "P-4m2", "property": "Bader charges", "method": {"name": "r²SCAN, with Bader's analysis of the density", "program": "our DFT code", "known_error": "In our tests on over 100 crystals, our DFT code's and VASP's mean charges of an element differed by 0.01 e in the median, and by about 0.3 e at most, in perchlorates, where our DFT code's match a calculation with all the electrons."}, "notes": ["Sites are numbered by element in the order of the structure's list, and are given only where an element's atoms differ by 0.05 e or more.", "A Bader charge is not an oxidation state: in a salt it's usually smaller, and in an alloy it also counts how the atoms share the space.", "Our own script averages the atoms' charges, and gives any maximum of the density on a bond between two like atoms of a non-metal or metalloid to those atoms.", "Electrons between the atoms, as in an electride, count as an atom's unless the density has a maximum there.", "The values leave out spin–orbit coupling."], "structure": {"cell": {"a": 3.932, "c": 13.272}, "sites": [["Ca", "2g", 0, 0.5, 0.2452], ["Cu", "1a", 0, 0, 0], ["Au", "1b", 0.5, 0.5, 0], ["Au", "1c", 0.5, 0.5, 0.5], ["Au", "1d", 0, 0, 0.5], ["Au", "2g", 0, 0.5, 0.6546], ["Au", "2g", 0, 0.5, 0.8567]], "relaxed_in": "r²SCAN", "starting_structure": "a calculated one from the Alexandria database"}, "values": {"mean_charges_e": {"Ca": 1.48, "Cu": 0.31, "Au": -0.47}, "charges_of_unlike_sites_e": {"Au1": -0.38, "Au2": -0.15, "Au3": -0.15, "Au4": -0.6, "Au5": -0.69}, "mean_basin_volumes_Å3": {"Ca": 13.6, "Cu": 13.8, "Au": 23.4}}, "ground_state": {"method": "r²SCAN", "program": "our DFT code", "energy_above_hull_meV_per_atom": 79, "magnetic_order": "none"}, "run_times": {"this_property": ["Our DFT code, r²SCAN single point with Bader charges (10 atoms, 486 k-points): 90 s on 4 vCPUs (Intel Xeon)."]}}